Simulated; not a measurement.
{"formula": "CsAg2TiCl8", "space_group": "P-1", "property": "Bader charges", "method": {"name": "r²SCAN+rVV10, with Bader's analysis of the density", "program": "our DFT code", "known_error": "In our tests on over 100 crystals, our DFT code's and VASP's mean charges of an element differed by 0.01 e in the median, and by about 0.3 e at most, in perchlorates, where our DFT code's match a calculation with all the electrons."}, "notes": ["Sites are numbered by element in the order of the structure's list, and are given only where an element's atoms differ by 0.05 e or more.", "A Bader charge is not an oxidation state: in a salt it's usually smaller, and in an alloy it also counts how the atoms share the space.", "Our own script averages the atoms' charges, and gives any maximum of the density on a bond between two like atoms of a non-metal or metalloid to those atoms.", "The remaining notes are on the crystal's structure and ground state.", "r²SCAN+rVV10 can choose the wrong magnetic order, or give one to a crystal that really has none."], "caution": "The crystal's structure or ground state is in some doubt; see the notes after the results.", "structure": {"cell": {"a": 6.276, "b": 6.685, "c": 8.035, "alpha": 74.76, "beta": 84.64, "gamma": 90.33}, "sites": [["Cs", "1a", 0, 0, 0], ["Ag", "2i", 0.4412, 0.4917, 0.2107], ["Ti", "1g", 0, 0.5, 0.5], ["Cl", "2i", 0.0987, 0.5192, 0.7715], ["Cl", "2i", 0.274, 0.7479, 0.365], ["Cl", "2i", 0.2343, 0.2303, 0.4991], ["Cl", "2i", 0.4911, 0.2133, 0.0657]], "relaxed_in": "r²SCAN+rVV10", "starting_structure": "a calculated one from the Alexandria database"}, "values": {"mean_charges_e": {"Cs": 0.89, "Ag": 0.74, "Ti": 2.11, "Cl": -0.56}, "charges_of_unlike_sites_e": {"Cl1": -0.62, "Cl2": -0.55, "Cl3": -0.55, "Cl4": -0.51}, "mean_basin_volumes_Å3": {"Cs": 37.7, "Ag": 19.3, "Ti": 8.2, "Cl": 29.4}}, "ground_state": {"method": "r²SCAN+rVV10", "program": "our DFT code", "energy_above_hull_meV_per_atom": 64, "magnetic_order": "antiferromagnetic"}, "notes_on_the_results": {"notes": ["The remaining notes are on the crystal's structure and ground state.", "In r²SCAN+rVV10, a gap as narrow as this crystal's is often half the real one, or less."]}, "run_times": {"this_property": ["Our DFT code, r²SCAN+rVV10 single point with Bader charges (24 atoms, 144 k-points, spin-polarised): 4.0 min on 16 vCPUs (Intel Xeon)."]}}